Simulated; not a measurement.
{"what": "Modifying a surface, as before an etch: added HF, on α-cristobalite SiO₂(101) with 4.9 F per nm²", "coverage": "6 HF molecules in the cell, which is 3.7 per nm², or 3/2 for each (1×1) cell of the unreconstructed face", "series": "The coverage changes, through 1, 2, 4, 6 and 8 in the cell.", "method": "Plane-wave PAW DFT in our DFT code, with a smooth cutoff centred on 570 eV, a Γ-centred 2×2 mesh, a dipole correction, and Gaussian smearing of 0.02 eV, extrapolated to zero. Slabs and gases were relaxed in r²SCAN+rVV10. RPBE, rev-vdW-DF2 and HSE06 are single points on the r²SCAN+rVV10 structures and lattice, and of those only rev-vdW-DF2 has dispersion. The cell keeps the untreated lattice, so a modified layer can be strained. Energies have no zero-point, thermal or spin–orbit terms, and none is a barrier. Each slab's energy had a search for lower electronic states, spin-polarised ones included (a lighter one in HSE06). Each gas is the lowest of a few shapes, in each functional's own lowest spin, which needn't be the measured ground state.", "starting_surface": "F₈H₈O₅₆Si₃₂, over 163.2 Å². The slab was cut from the bulk crystal, with two sheets of tetrahedra. Its lowest layers are held at the bulk's places, and their cut bonds are capped with H. Its top was annealed with the learned potential PET-MAD-S 1.6, and r²SCAN+rVV10 then chose among several forms.", "search": "Basin hopping with short anneals, on the learned potentials PET-MAD-XS and PET-MAD-S (1.6), which have no spin, tried 9,457 structures, with the added atoms on the surface, in its bonds and beneath it. From the lowest, 400 more were tried on another learned potential. The surface's own atoms could move, but none was added or lost. A structure didn't count if a molecule had come off (but for a hydride that hydrogen bonds hold), if two like added atoms had bonded, if one lay among the held atoms, or if it stood over 6 Å above the starting top. DFT calculated 20 of them and relaxed 16, with PET-MAD-S choosing the optimiser's steps. The lowest in this cell needn't be the real surface's form, nor one that it can reach.", "known_errors": "This surface's values haven't been checked against measurements. On elemental metals, r²SCAN+rVV10 overbound 14 measured adatoms by a mean 12% of their bonds (0.41 eV), and RPBE erred by 5%. Against nine measured enthalpies of reactions among main-group gases, the bare electronic energies were off by a mean 2% (0.16 eV) in r²SCAN+rVV10, 8% in RPBE, 5% in rev-vdW-DF2 and 2% in HSE06. Against four of tungsten's fluorides, which also lack spin–orbit coupling, r²SCAN+rVV10 overbound by a mean 7% (0.9 eV). Removal energies haven't been checked against measurements, and aren't etch rates. They can jump by several eV between coverages, with how well the hole heals. Of about 1,600 whose remaining atoms another calculation also reached, a fifth were over 10% lower with the rest in its lowest known form. RPBE's removal energies can be far below the others'. In one test each on Si, TiN and HfO₂, relaxing the slabs in RPBE at its own volume raised them by 1, 5 and 19% (up to 0.65 eV), which closed under a fifth of that difference. A second search, twice as hard and from another seed, ended over 0.05 eV a cell above or below the first in 3 of 78 plain overlayers, and in 33 of 76 rebuilt layers. Those 33 differed by a median 3% of the mean reaction energy (0.04 eV), and four by over 10%. On the same structures and one k-point, VASP differed from our DFT code by a mean 0.7% in both 173 reaction energies (0.01 eV) and 100 removal energies (0.03 eV). Lower structures can still have been missed. A rebuilt layer's shift of levels depends on the structure that its search ended in, which all the methods share. In 76 such layers a second search moved it by a mean 22% (0.24 eV) in r²SCAN+rVV10, and by up to 2 eV, with a change of sign. It moved 78 plain overlayers' shifts by a mean 4%, and seven of those by 0.05 to 0.5 eV.", "lowest_structure_in_r²SCAN+rVV10": "Back bonds broken in the cell: 6. Added atoms that lie beneath a neighbour, other than H on N, O or a halogen: 0. Atoms other than H, N, O, S and halogens that lie over 1.2 Å from the starting places that they best match: 3 Si (up to 2.3 Å; 3 lifted by over 1.5 Å, and at most 1.7). Still whole: 0 of the 6 HF.", "reaction_energies_eV (negative is downhill)": [{"reaction": "HF(g) → HF(surface, split or whole)", "mean_from_the_starting_surface": {"r²SCAN+rVV10": -0.58, "RPBE": -0.32, "rev-vdW-DF2": -0.5, "HSE06": -0.41}, "methods_on_its_sign": "they agree", "mean_from_4_to_6_in_the_cell": {"r²SCAN+rVV10": -0.51, "RPBE": -0.74, "rev-vdW-DF2": -0.54, "HSE06": -0.56}}], "taking_off_an_atom": {"about": "The energy to take one atom of the surface into the gas, alone or with ligands from within 5 Å. PET-MAD-S ranked up to 12 unlike atoms that have enough within that reach, mostly with only their own and the nearest others, and DFT relaxed what the easiest of those left behind. That had no further search, so each value is an upper bound on its reaction's energy in this cell. A lone atom was taken from a modified site. Bonds and moves are net changes, since a like atom can drop into the hole. Only these products were tried.", "from_this_surface": [{"leaves_as": "SiF₄(g)", "its_unpaired_electrons_in_r²SCAN+rVV10": 0, "energy_eV": {"r²SCAN+rVV10": 2.3, "RPBE": 1.31, "rev-vdW-DF2": 2.01, "HSE06": 1.72}, "methods_on_the_sign": "they agree", "bonds_cut": {"Si–O": 2, "Si–F": 2}, "net_bonds_gained_by_the_rest": {"Si–O": 2}, "its_ligands": "It had 2 of its 4 ligands, and took 2 from other atoms.", "atoms_tried": 8, "largest_move_of_the_rest_Å": 3.88}, {"leaves_as": "H₂O(g)", "its_unpaired_electrons_in_r²SCAN+rVV10": 0, "energy_eV": {"r²SCAN+rVV10": 0.29, "RPBE": -0.07, "rev-vdW-DF2": 0.24, "HSE06": 0.07}, "methods_on_the_sign": "they disagree, though the two with dispersion agree", "bonds_cut": {"Si–O": 1, "O–H": 1}, "net_bonds_gained_by_the_rest": {"Si–O": 1}, "its_ligands": "It had 1 of its 2 ligands, and took 1 from other atoms.", "atoms_tried": 7, "largest_move_of_the_rest_Å": 3.6}]}, "the_modified_layer": {"about": "All in r²SCAN+rVV10, as means over each group. For the surface's own atoms, two numbers are the values before and after the modification. Bonds are judged by distance. A back bond joins two of the starting surface's atoms, other than H and terminal groups, and counts as broken once it's 25% longer or another atom has gone into it. ICOHP (more negative for a stronger covalent bond, and not a bond energy) and the bond order ICOBI come from our DFT code's own, still provisional projection, and compare only between bonds of the same elements. Bader's charges are left out where their basins are in doubt. Löwdin's depend on the projection, and show only trends.", "added_atoms": [{"atoms": "6 F, bonded to 1 Si", "height_over_those_Å": 0.34, "Bader_charge_e": -0.86, "Löwdin_charge_e": -0.47, "F–Si": {"length_Å": 1.577, "ICOHP_eV": -9.04, "ICOBI": 0.67}}, {"atoms": "6 H, bonded to 1 O", "height_over_those_Å": -0.21, "Bader_charge_e": 0.65, "Löwdin_charge_e": 0.43, "H–O": {"length_Å": 0.969, "ICOHP_eV": -9.38, "ICOBI": 0.75}}], "lowest_and_highest_added_atom_over_the_starting_top_Å": [-2.78, 1.19], "mean_distance_to_the_nearest_like_added_atom_Å": {"H": 2.72, "F": 4.03}, "the_surface's_atoms": [{"atoms": "3 O, bonded to 1 H of the added atoms", "rise_Å": 0.06, "Bader_charge_e": [-1.68, -1.47], "change_of_Löwdin_charge_e": 0.08, "back_bonds_an_atom": {"before": 2.0, "kept": 1.0, "broken": 1.0}, "kept_back_bonds": {"to": "Si", "length_Å": [1.613, 1.609], "ICOHP_eV": [-9.09, -9.44], "ICOBI": [0.758, 0.819]}}, {"atoms": "3 lifted O, bonded to 1 H of the added atoms", "rise_Å": 3.21, "Bader_charge_e": [-1.68, -1.46], "change_of_Löwdin_charge_e": 0.07, "back_bonds_an_atom": {"before": 2.0, "kept": 1.0, "broken": 1.0}, "kept_back_bonds": {"to": "Si", "length_Å": [1.615, 1.6], "ICOHP_eV": [-8.97, -9.58], "ICOBI": [0.751, 0.857]}}, {"atoms": "3 Si, bonded to 1 F of the added atoms", "rise_Å": -0.03, "Bader_charge_e": [3.36, 3.37], "change_of_Löwdin_charge_e": 0.06, "back_bonds_an_atom": {"before": 4.0, "kept": 3.0, "broken": 1.0}, "kept_back_bonds": {"to": "O", "length_Å": [1.614, 1.607], "ICOHP_eV": [-9.08, -9.24], "ICOBI": [0.756, 0.779]}}, {"atoms": "3 lifted Si, bonded to 1 F of the added atoms", "rise_Å": 1.61, "Bader_charge_e": [3.37, 3.37], "change_of_Löwdin_charge_e": 0.05, "back_bonds_an_atom": {"before": 3.0, "kept": 2.0, "broken": 1.0}, "kept_back_bonds": {"to": "O", "length_Å": [1.612, 1.616], "ICOHP_eV": [-9.05, -9.12], "ICOBI": [0.758, 0.788]}}], "broken_back_bonds_in_the_cell": 6}, "levels_eV": {"about": "The edges are the highest filled and lowest empty levels on the mesh, from the vacuum over the top face. The whole slab's are often states of its untreated back, so the upper half's take only levels with a third or more of their weight above about the starting slab's middle, and can jump by 1 eV or more as a level crosses that share. They are a thin slab's, which may be surface states, and aren't the bulk's ionisation energy or electron affinity.", "edges": {"r²SCAN+rVV10": {"before": {"whole_slab": [-9.39, -2.32], "upper_half": [-9.39, -2.32]}, "after": {"whole_slab": [-9.28, -2.5], "upper_half": [-9.28, -2.5]}}, "HSE06": {"before": {"whole_slab": [-10.29, -2.06], "upper_half": [-10.31, -2.06]}, "after": {"whole_slab": [-10.23, -2.24], "upper_half": [-10.23, -2.24]}}}, "rise_of_the_vacuum_level_over_the_held_atoms'_potential": {"r²SCAN+rVV10": 0.18, "RPBE": 0.17, "rev-vdW-DF2": 0.17, "HSE06": 0.18}}, "other_structures": {"others_that_r²SCAN+rVV10_relaxed_to_within_0.01_to_0.2_eV_a_cell": 6, "some_with_other_sites_or_bonds (which needn't be the next lowest)": [{"r²SCAN+rVV10_energy_above_this_one_eV_a_cell": 0.84, "added_atoms": "6 F bonded to 1 H; 6 H bonded to 1 F. Broken bonds of the surface's own: 0."}]}, "structure": {"about": "Relaxed in r²SCAN+rVV10, in Cartesian Å, and without its 40 deepest atoms.", "cell": [[12.857, 0.0, 0.0], [-2.052, 12.692, 0.0], [0.0, 0.0, 28.0]], "added": ["H 3.87 4.80 11.43", "F 1.76 7.75 11.32", "F 6.46 2.63 10.65", "F -0.80 9.09 10.53", "H 9.86 7.30 10.45", "H 2.12 4.66 9.90", "H -0.84 6.89 8.43", "H 8.37 9.84 8.38", "H 2.95 3.38 8.30", "F -0.16 4.65 7.62", "F 3.63 1.57 7.56", "F 8.84 7.78 7.45"], "others": ["O 4.71 4.31 11.49", "F 10.16 10.58 11.35", "F -0.26 6.23 10.90", "O 9.56 8.17 10.72", "O 2.19 5.31 10.63", "Si 1.21 6.57 10.45", "F 3.99 1.99 10.45", "Si 5.01 3.19 10.40", "Si 10.51 9.41 10.37", "F 4.86 11.72 10.18", "F 5.05 7.83 9.83", "F 12.56 1.52 9.80", "F 8.83 4.78 9.75", "F 1.33 11.08 9.75", "O 1.09 7.02 8.89", "O 4.91 3.74 8.87", "O 10.30 9.99 8.86", "O 8.48 0.57 8.84", "Si 5.12 12.34 8.77", "O 11.08 7.15 8.46", "O 7.50 10.25 8.44", "O 2.07 3.77 8.44", "O 5.87 0.55 8.38", "Si 12.49 0.98 8.33", "Si 5.06 7.39 8.32", "Si 8.83 4.19 8.29", "Si 1.33 10.55 8.27", "O 9.69 2.85 8.24", "O -1.51 12.35 8.21", "O 5.97 6.08 8.16", "O 2.27 9.26 8.14", "O 10.98 0.62 7.93", "O 3.55 7.00 7.88", "Si 9.51 1.29 7.84", "O 7.33 3.87 7.82", "Si 2.10 7.69 7.80", "Si -1.64 10.79 7.80", "Si 5.85 4.51 7.80", "O -0.15 10.16 7.79", "O 5.25 11.18 7.65", "O 5.62 8.58 7.40", "O 0.23 2.11 7.34", "Si 6.36 10.02 7.34", "O 9.49 5.29 7.32", "O 1.90 11.72 7.32", "Si 0.93 3.56 7.30", "Si 4.71 0.44 7.29", "Si 10.07 6.79 7.27", "O 1.44 7.47 6.34", "O 5.17 4.30 6.34", "O 8.92 1.14 6.34", "O 10.55 10.63 6.33", "O 1.53 3.82 5.84", "O 6.92 10.18 5.83", "O 10.71 7.02 5.82", "O 5.29 0.69 5.81", "O -0.78 12.19 4.87", "O 2.95 9.02 4.87", "O 6.68 5.84 4.87", "O 10.41 2.68 4.86", "Si 10.77 11.23 4.85", "Si 5.38 4.89 4.85", "Si 1.65 8.06 4.85", "Si 9.10 1.72 4.85"]}, "run_times": ["r²SCAN+rVV10 relaxation of the starting surface in our DFT code, with other functionals' single points (104 atoms): 578 s on 16 vCPUs (AMD EPYC).", "r²SCAN+rVV10 relaxations of a gas in our DFT code, with other functionals' single points, 3 runs (2 to 5 atoms): 69 to 1,851 s each on 8 vCPUs (AMD EPYC).", "relaxations with the treatment undone, on the learned potential PET-MAD-S (1.6): 88 s on 16 vCPUs (Intel Xeon).", "HSE06 single points in our DFT code, from r²SCAN+rVV10's states (104 atoms): 36 s on one H200.", "basin hopping on the learned potentials PET-MAD-XS and PET-MAD-S (1.6), 2 runs (116 atoms): 2,378 to 2,785 s each on 16 vCPUs (AMD EPYC).", "random changes to structures, with no calculation, 2 runs: 7 to 10 s each on 4 vCPUs (Intel Xeon).", "relaxations with a learned potential, and not DFT, 2 runs (116 atoms): 27 to 41 s each on one shared H100.", "r²SCAN+rVV10 relaxations of a coverage's candidates in our DFT code, with other functionals' single points (116 atoms): 3,834 s on 16 vCPUs (AMD EPYC).", "r²SCAN+rVV10 relaxations of the surfaces that products leave behind, in our DFT code, with other functionals' single points (113 atoms): 1,778 s on 16 vCPUs (AMD EPYC 9755).", "HSE06 single points in our DFT code, from r²SCAN+rVV10's states (116 atoms): 3,495 s on 32 vCPUs (AMD EPYC 9755)."]}